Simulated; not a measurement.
{"formula": "C10H9NO3", "space_group": "P-1", "property": "spin–orbit splittings at the band edges", "method": {"name": "r²SCAN with spin–orbit coupling", "program": "dft", "known_error": "In our tests on 11 semiconductors with no atom heavier than tellurium, r²SCAN's split-off energies were typically 5% under the measured ones (in Carrier and Wei, arXiv:cond-mat/0403409), while its gaps are usually too narrow, and its spin splittings have had only one test against measurement (Sakano et al., arXiv:1205.3005)."}, "notes": ["The bands, and so the gap, were made self-consistent with spin–orbit coupling, with no atom moved.", "The crystal has an inversion, which with time reversal keeps every level twofold, so no band's spins are split.", "Coordinates of k are in the reciprocal axes of the conventional cell.", "The remaining notes are on the crystal's structure and ground state.", "In a crystal of molecules, the gap in r²SCAN+rVV10 was typically 35 to 45% narrower than by G₀W₀ in our tests."], "structure": {"cell": {"a": 5.9, "b": 7.273, "c": 10.082, "alpha": 96.87, "beta": 95.84, "gamma": 101.8}, "sites": [["C", "2i", 0.0456, 0.0142, 0.2949], ["C", "2i", 0.1093, 0.3188, 0.7592], ["C", "2i", 0.0696, 0.838, 0.2369], ["C", "2i", 0.1285, 0.7649, 0.5915], ["C", "2i", 0.1548, 0.9657, 0.648], ["C", "2i", 0.2117, 0.2063, 0.315], ["C", "2i", 0.307, 0.2985, 0.6986], ["C", "2i", 0.2815, 0.2635, 0.1818], ["C", "2i", 0.3333, 0.1208, 0.6432], ["C", "2i", 0.4436, 0.764, 0.9696], ["H", "2i", 0.09, 0.4577, 0.802], ["H", "2i", 0.1534, 0.465, 0.4261], ["H", "2i", 0.2248, 0.82, 0.1926], ["H", "2i", 0.2827, 0.8151, 0.968], ["H", "2i", 0.373, 0.2064, 0.3798], ["H", "2i", 0.4065, 0.6121, 0.9742], ["H", "2i", 0.4409, 0.4229, 0.6931], ["H", "2i", 0.4287, 0.1618, 0.9452], ["H", "2i", 0.4865, 0.1062, 0.5956], ["O", "2i", 0.1834, 0.3531, 0.1106], ["O", "2i", 0.2655, 0.6936, 0.5278], ["O", "2i", 0.4698, 0.1975, 0.1553], ["N", "2i", 0.0794, 0.329, 0.3799]], "relaxed_in": "r²SCAN+rVV10", "starting_structure": "a measured one from the Crystallography Open Database"}, "values": {"r²SCAN_gap_without_the_coupling_eV": 3.93, "r²SCAN_gap_with_the_coupling_eV": 3.93, "valence_top_at": "near k = (−0.17, 0.17, 0.08)", "conduction_bottom_at": "zone-boundary point k = (0, 0, 0.5)", "valence_spin_splitting_meV": 0, "valence_spin_splitting_coefficient_α_eV_Å": 0, "conduction_spin_splitting_meV": 0, "conduction_spin_splitting_coefficient_α_eV_Å": 0}, "ground_state": {"method": "r²SCAN+rVV10", "program": "dft", "energy_above_hull_meV_per_atom": 195, "magnetic_order": "none"}, "notes_on_the_results": {"notes": ["Without the coupling, neither edge is a threefold level that lies clear of the other bands, so no split-off energy is given.", "The remaining notes are on the crystal's structure and ground state.", "Its volume ends 7% smaller than in the measured structure from which it began. The calculation leaves out thermal and zero-point expansion."]}, "run_times": {"this_property": ["r²SCAN single point, 2 runs (46 atoms): 5 s (24 k-points) and 8 s (105 k-points) on 16 vCPUs.", "r²SCAN single point with band energies, 3 runs (46 atoms, 24 k-points): from 5 s (bands at 30 k-points) to 14 s (bands at 74 k-points) on 16 vCPUs (AMD EPYC), summing to 29 s.", "r²SCAN+SOC single point with band energies (46 atoms, 24 k-points, with a search for the band edges over many further k-points): 22 s on 16 vCPUs (Intel Xeon).", "Together these used 17 vCPU-minutes."]}}